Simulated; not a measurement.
{"formula": "FeSe2", "space_group": "Pnnm", "property": "the elastic constants, and the bulk, shear and Young's moduli", "method": {"name": "small strains, starting from the crystal as relaxed in BEEF-vdW", "program": "VASP 6.6.1", "run_in": "BEEF-vdW", "as_run": ["VASP strained the relaxed crystal, in BEEF-vdW."], "in_general": "The cell is strained slightly along each independent direction, its atoms are relaxed, and the elastic constants are read from the stresses, in the ground state's own method and magnetic order. The moduli are Hill's means for a dense polycrystal at 0 K. They say how a perfect crystal gives at first, and nothing of when it yields or breaks. Our DFT code, VASP or ABINIT gives the forces and stresses, and our own scripts fit the constants to them. Outside our DFT code they also relax the atoms, and they correct VASP's stress for its cutoff."}, "notes": ["VASP strained the relaxed crystal, in BEEF-vdW."], "structure": {"cell": {"a": 4.843, "b": 5.827, "c": 3.622}, "sites": [["Fe", "2a", 0, 0, 0], ["Se", "4g", 0.2168, 0.3681, 0]], "relaxed_in": "BEEF-vdW", "starting_structure": "a measured one from the Crystallography Open Database"}, "values": {"bulk_modulus_in_GPa": 109, "shear_modulus_in_GPa": 87, "Young's_modulus_in_GPa": 206}, "notes_on_the_results": {"notes": ["Elastic constants in GPa (atoms relaxed under strains of about 1%, x along a and y in the plane of a and b): C₁₁ = 206, C₁₂ = 37.0, C₁₃ = 74.5, C₂₂ = 264, C₂₃ = 35.3, C₃₃ = 215, C₄₄ = 66.9, C₅₅ = 96.0, C₆₆ = 102.", "A polycrystal, by Hill's mean: bulk modulus 109 GPa, shear modulus 86.9 GPa, Young's modulus 206 GPa, Poisson's ratio 0.18."]}, "run_times": {"this_calculation": ["The learned potential PET-OMat, finite-difference Hessian to precondition DFT's relaxation, 6 runs (6 atoms): 7 to 8 s each on 4 vCPUs (Intel Xeon), summing to 45 s.", "VASP, BEEF-vdW relaxation in a fixed cell for the elastic constants, 6 runs (6 atoms, 3,192 k-points): from 6.2 min (2 steps) to 34 min (3 steps) on 16 vCPUs, summing to 86 min.", "Together these used 23 vCPU-hours."]}}